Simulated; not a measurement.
{"formula": "Pt5InBi", "space_group": "P4/mmm", "property": "band gap", "method": {"name": "HSE06, without phonons or spin–orbit coupling, but for the values that name the coupling", "program": "dft", "known_error": "In our tests HSE06 closed several narrow gaps, of up to 0.3 eV, and an optical one of 0.75 eV. A zero can also be false where the real crystal has a lower symmetry."}, "structure": {"cell": {"a": 4.022, "c": 7.87}, "sites": [["Pt", "1a", 0, 0, 0], ["Pt", "4i", 0, 0.5, 0.2524], ["In", "1c", 0.5, 0.5, 0], ["Bi", "1b", 0, 0, 0.5]], "relaxed_in": "r²SCAN", "starting_structure": "a calculated one from the Alexandria database"}, "values": {"band_gap_eV": 0.0, "band_gap_with_spin_orbit_eV": 0.0}, "ground_state": {"method": "r²SCAN", "program": "dft", "energy_above_hull_meV_per_atom": 56, "band_gap_eV": 0.0, "band_gap_with_spin_orbit_eV": 0.0, "magnetic_order": "none"}, "notes_on_the_results": {"notes": ["When HSE06 is made self-consistent with spin–orbit coupling, there is still no gap."]}, "run_times": {"this_property": ["HSE06 single point with band energies (7 atoms, 128 k-points, bands at 8 k-points): 17 s on 16 vCPUs (AMD EPYC).", "r²SCAN+SOC single point with band energies (7 atoms, 192 k-points, with a search for the band edges over many further k-points): 14 s on 16 vCPUs (AMD EPYC).", "HSE06+SOC single point with band energies (7 atoms, 128 k-points, bands at 5 k-points): 2.7 min on 16 vCPUs (AMD EPYC).", "Together these used 52 vCPU-minutes."]}}